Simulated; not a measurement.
{"formula": "Ta2V3Mo6", "space_group": "C2/m", "property": "orbital make-up of the electronic states", "method": {"name": "r²SCAN, with Löwdin's projections of the states", "program": "our DFT code", "known_error": "In our tests on 61 crystals, our DFT code and VASP agreed within 0.05 eV on a centre and 1 point on a share nine times in ten, but another choice of orbitals often changes a share by 10 to 60% of itself, and typically moves a centre by 0.1 eV, or by 0.3 for an early metal's d and 0.7 for a metal's p."}, "notes": ["Our DFT code projects the states on free atoms' orbitals, made orthogonal by Löwdin's method, and our own script averages over energy, so counts and shares are approximate.", "A shell's centre is the mean energy of the middle 80% of its filled states, over all its element's atoms, and its marks are the means around their 10% and 90% points. Its count includes its share of the bonds, so a formally empty shell has one too.", "Energies are from the Fermi level, and states are counted down to −17 eV. A shell may have gaps between its marks, so its centre is a mean and needn't be a level. Weight in a distant band can pull a mark far out, and the centre too.", "Densities of states are of both spins, and are converged to about 5%, except beside narrow peaks and in dips. Those at the Fermi level are averaged over about 0.1 eV, so beside a steep edge they take in its tail.", "The rest of the states lies in shells that aren't named, such as most elements' outer s, or in no orbital, as between the atoms. Most metals' empty p shells aren't projected on, so their neighbours' counts and shares take in part of that weight.", "These states are calculated without spin–orbit coupling, which would split Ta 5d."], "caution": "The crystal's structure or ground state is in some doubt; see the notes after the results.", "values": {"filled_shells": {"Ta 5d": {"electrons_per_atom": 4.1, "centre_eV": -2.06, "lower_mark_eV": -4.0, "upper_mark_eV": -0.5}, "V 3d": {"electrons_per_atom": 3.8, "centre_eV": -1.53, "lower_mark_eV": -3.5, "upper_mark_eV": -0.3}, "Mo 4d": {"electrons_per_atom": 5.3, "centre_eV": -2.45, "lower_mark_eV": -4.2, "upper_mark_eV": -0.8}}, "states_at_the_fermi_level_per_eV_per_atom": 0.62, "mean_states_per_eV_per_atom_in_ranges_from_the_fermi_level": {"−1.5 to 0 eV": 1.2, "−0.3 to 0 eV": 0.75, "0 to 0.3 eV": 0.57, "0 to 1.5 eV": 0.67}, "shares_at_the_fermi_level_percent": {"V 3d": 35, "Mo 4d": 31, "Ta 5d": 16, "the rest": 18}, "states_at_the_fermi_level_per_eV_per_atom_of_its_element": {"Ta 5d": 0.54, "V 3d": 0.8, "Mo 4d": 0.36}}, "structure": {"cell": {"a": 28.101, "b": 4.395, "c": 2.748, "beta": 93.71}, "sites": [["Ta", "4i", 0.4533, 0, 0.6359], ["V", "2a", 0, 0, 0], ["V", "4i", 0.1837, 0, 0.4543], ["Mo", "4i", 0.0943, 0, 0.7341], ["Mo", "4i", 0.272, 0, 0.1814], ["Mo", "4i", 0.3604, 0, 0.9158]], "relaxed_in": "r²SCAN", "starting_structure": "a calculated one from the Alexandria database"}, "ground_state": {"method": "r²SCAN", "program": "our DFT code", "energy_above_hull_meV_per_atom": 81, "magnetic_order": "antiferromagnetic", "kind_of_order_is_decided_in_this_method": false}, "notes_on_the_results": {"notes": ["Within 1.5 eV of the Fermi level the density of states, per eV and atom and averaged over about 0.1 eV, is highest (1.45) at −0.90 eV. It stays above half of that from −2.83 to −0.12 eV, which reaches beyond those 1.5 eV. Within 1.5 eV of the Fermi level it is lowest (0.50) at +0.45 eV.", "The remaining notes are on the crystal's structure and ground state.", "The magnetic order is undecided, since the lowest states are too close to rank with confidence. DFT often gives a metal weak moments that the real one lacks, so this one's may not be real."]}, "run_times": {"this_property": ["Our DFT code, r²SCAN single point with density of states, 2 runs (22 atoms, 1,080-point k-mesh for the density of states, spin-polarised): 4.2 min (312 k-points) and 7.0 min (684 k-points) on 16 vCPUs (AMD EPYC)."]}}